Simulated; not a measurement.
{"series": "H, at the vacancy that N104 leaves in a stack of Si₃N₄ on the polar faces of Al₀.₂₅Ga₀.₇₅N, and in stacks of the same bonding, by the channel's share of Al", "what_changes": "the channel's share of Al", "about": "These values are gathered from the members' own records, and the series may have further members that aren't given here. A pair of members is compared in the methods that have both. The methods disagree on it if two put it in opposite orders, each by more than any stated margin, and it's otherwise too close to tell if one is within that margin. Signs are counted likewise. A percentage is null where the mean size is within the margin. Agreement between methods doesn't show that they're right.", "quantities": [{"quantity": "the binding energy against the free atoms or radicals, in eV, with the Fermi level at mid-gap in the material that each member names", "methods_and_checks": [{"for": ["0%: a vacancy of N, with GaN"], "about": "Plane-wave PAW DFT, with waves that fade out about a cutoff of 510 eV and end at 561, the one k-point (¼, ¼, ¼) and 0.01 eV of Gaussian smearing. The meta-GGA r²SCAN and the screened hybrid HSE06 each relaxed all the atoms, at a fixed lattice. The learned potential PET-MAD proposed the forms. Each defect is in its lowest held charge, and a group such as OH is whole unless a note says otherwise. A layer's band edges are calculated apart, in the same functional on a k-mesh, and lined up by the potential at its inner atoms. They are the bulk material's, and lack a thin layer's confinement, though a monolayer's are those of the lone sheet. A crystal's have r²SCAN's shift from spin–orbit coupling, which nothing else has, and a glass's lie in the tails of its bands. Against 10 measured activation energies of H₂'s reaction with dangling bonds and of the H's loss, with zero-point terms, HSE06 was 0.35 eV off on average (16% of their size). That missed our marks, but beat predicting no change between like cases. The others' mean misses were: HISS 0.36 eV (17%), r²SCAN 0.39 eV (18%). At the Si and Ge of a channel, its barriers counted from H₂ in the gas were on average 0.33 eV too low (21%), and its energies to free an H atom 0.48 eV too high (18%). Some of the measured barriers count from H₂ dissolved in the oxide, which could move that first error by 0.1 eV (6%) either way. Those are all in Si, SiGe, SiC or SiO₂, and no other material's, passivant's or step's energy was checked. r²SCAN's anharmonic X–H stretches were on average 2.6% from 12 measured ones, some of them on free surfaces. That failed our check, as it did no better between like cases than predicting no change. Against 10 measured levels of dangling bonds at Si and SiC under SiO₂, HSE06 was 0.58 eV off on average (28% of the gap). That failed our check, as it did no better between like cases than predicting no change. On Si its +1/0 levels were on average 0.31 eV too low (28%), and its 0/−1 levels 0.13 eV too high (12%). On SiC those of a C adatom over a second-layer C, which may not be the measured centre, were 2.01 eV too high (62%). On the hollow site, which was tried afterwards, its +1/0 level was 0.43 eV too low (13%), and its 0/−1 level 0.92 eV too high (28%). Against 46 measured levels of main-group defects in bulk crystals, placed in the middle of such stacks' channels, HSE06 gave a value for 43, and was 0.13 eV off on average (7% of the gap). That missed our marks, but beat predicting no change between like cases. Against 24 measured levels of transition metals placed likewise, HSE06 was 0.18 eV off on average (13% of the gap). That passed our check. Against 9 measured levels in insulators, which are less surely assigned, HSE06 gave a value for 7, and was 0.54 eV off on average (8% of the insulator's calculated gap), mostly too low. That missed our marks, but beat predicting no change between like cases. Against 36 measured valence offsets at insulators, HSE06 was 0.73 eV off on average (36% of their size), mostly too low. That missed our marks, but beat predicting no change between like cases. HSE06's isotropic hyperfine couplings were a median of 22% from 9 measured ones. That missed our marks, but beat predicting no change between like cases. For Si₃N₄ on the polar faces of GaN, the HSE06 barrier for holes from amorphous Si₃N₄ into GaN, at its (0001) face, is 0.10 eV (23%) over the median of 4 laboratories' measurements, which span 1.6 eV. For Si₃N₄ on the polar faces of GaN, the HSE06 barrier for holes from GaN into amorphous Si₃N₄, at its (000-1) face, is 0.51 eV (11% of the latter layer's calculated gap) under the median of 2 laboratories' measurements. At the nitride's K centre (a dangling bond on Si with three N behind it), HSE06 had the neutral's spin on that Si, as measured, at 6 of 6 sites, and the measured negative U at 2 of 6 sites (with no value at 1). The mean of its two levels was 1.22 eV too low (27% of the gap). This is no independent check. "}, {"for": ["25%: a vacancy of N, with Al₀.₂₅Ga₀.₇₅N"], "about": "Plane-wave PAW DFT, with waves that fade out about a cutoff of 510 eV and end at 561, the one k-point (¼, ¼, ¼) and 0.01 eV of Gaussian smearing. The meta-GGA r²SCAN and the screened hybrid HSE06 each relaxed all the atoms, at a fixed lattice. The learned potential PET-MAD proposed the forms. Each defect is in its lowest held charge, and a group such as OH is whole unless a note says otherwise. A layer's band edges are calculated apart, in the same functional on a k-mesh, and lined up by the potential at its inner atoms. They are the bulk material's, and lack a thin layer's confinement, though a monolayer's are those of the lone sheet. A crystal's have r²SCAN's shift from spin–orbit coupling, which nothing else has, and a glass's lie in the tails of its bands. Against 10 measured activation energies of H₂'s reaction with dangling bonds and of the H's loss, with zero-point terms, HSE06 was 0.35 eV off on average (16% of their size). That missed our marks, but beat predicting no change between like cases. The others' mean misses were: HISS 0.36 eV (17%), r²SCAN 0.39 eV (18%). At the Si and Ge of a channel, its barriers counted from H₂ in the gas were on average 0.33 eV too low (21%), and its energies to free an H atom 0.48 eV too high (18%). Some of the measured barriers count from H₂ dissolved in the oxide, which could move that first error by 0.1 eV (6%) either way. Those are all in Si, SiGe, SiC or SiO₂, and no other material's, passivant's or step's energy was checked. r²SCAN's anharmonic X–H stretches were on average 2.6% from 12 measured ones, some of them on free surfaces. That failed our check, as it did no better between like cases than predicting no change. Against 10 measured levels of dangling bonds at Si and SiC under SiO₂, HSE06 was 0.58 eV off on average (28% of the gap). That failed our check, as it did no better between like cases than predicting no change. On Si its +1/0 levels were on average 0.31 eV too low (28%), and its 0/−1 levels 0.13 eV too high (12%). On SiC those of a C adatom over a second-layer C, which may not be the measured centre, were 2.01 eV too high (62%). On the hollow site, which was tried afterwards, its +1/0 level was 0.43 eV too low (13%), and its 0/−1 level 0.92 eV too high (28%). Against 46 measured levels of main-group defects in bulk crystals, placed in the middle of such stacks' channels, HSE06 gave a value for 43, and was 0.13 eV off on average (7% of the gap). That missed our marks, but beat predicting no change between like cases. Against 24 measured levels of transition metals placed likewise, HSE06 was 0.18 eV off on average (13% of the gap). That passed our check. Against 9 measured levels in insulators, which are less surely assigned, HSE06 gave a value for 7, and was 0.54 eV off on average (8% of the insulator's calculated gap), mostly too low. That missed our marks, but beat predicting no change between like cases. Against 36 measured valence offsets at insulators, HSE06 was 0.73 eV off on average (36% of their size), mostly too low. That missed our marks, but beat predicting no change between like cases. HSE06's isotropic hyperfine couplings were a median of 22% from 9 measured ones. That missed our marks, but beat predicting no change between like cases. For Si₃N₄ on the polar faces of Al₀.₂₅Ga₀.₇₅N, the HSE06 barrier for holes from Al₀.₂₅Ga₀.₇₅N into amorphous Si₃N₄, at its (0001) face, is 0.83 eV (19% of the latter layer's calculated gap) under one laboratory's measurement. For Si₃N₄ on the polar faces of Al₀.₂₅Ga₀.₇₅N, the HSE06 barrier for electrons from Al₀.₂₅Ga₀.₇₅N into amorphous Si₃N₄, at its (0001) face, is 0.70 eV (94%) over one laboratory's measurement. At the nitride's K centre (a dangling bond on Si with three N behind it), HSE06 had the neutral's spin on that Si, as measured, at 6 of 6 sites, and the measured negative U at 2 of 6 sites (with no value at 1). The mean of its two levels was 1.22 eV too low (27% of the gap). This is no independent check. "}], "members": [{"member": "0%: a vacancy of N, with GaN", "note": "At mid-gap HSE06 has the charge +1 when bare, and +2 with the passivant. In HSE06's charge +2 the passivant is beyond a covalent bond's length from every atom of the stack.", "HSE06": 2.13, "HISS": 2.26, "r²SCAN": 2.1}, {"member": "25%: a vacancy of N, with Al₀.₂₅Ga₀.₇₅N", "note": "At mid-gap HSE06 has the charge +1 when bare, and +2 with the passivant. In HSE06's charge +2 the passivant is beyond a covalent bond's length from every atom of the stack.", "HSE06": 2.06, "HISS": 2.18, "r²SCAN": 2.0}], "agreement": {"margin": 0.05, "all methods": {"on_each_member's_sign": {"agree": 2, "disagree": 0}, "on_each_pair's_order": {"agree": 1, "disagree": 0}}, "HISS against HSE06": {"on_each_member's_sign": {"agree": 2, "disagree": 0}, "on_each_pair's_order": {"agree": 1, "disagree": 0}, "mean_difference": 0.125, "mean_absolute_difference_as_percent_of_the_mean_size": 6.0, "mean_absolute_difference_in_changes_between_members_as_percent_of_their_mean_size": 14.3}, "r²SCAN against HSE06": {"on_each_member's_sign": {"agree": 2, "disagree": 0}, "on_each_pair's_order": {"agree": 1, "disagree": 0}, "mean_difference": -0.045, "mean_absolute_difference_as_percent_of_the_mean_size": 2.1, "mean_absolute_difference_in_changes_between_members_as_percent_of_their_mean_size": 42.9}}}, {"quantity": "the energy that passivation takes up, in eV, with atoms exchanged with their elements and the Fermi level at mid-gap in the material that each member names", "methods_and_checks": [{"for": ["0%: a vacancy of N, with GaN"], "about": "Plane-wave PAW DFT, with waves that fade out about a cutoff of 510 eV and end at 561, the one k-point (¼, ¼, ¼) and 0.01 eV of Gaussian smearing. The meta-GGA r²SCAN and the screened hybrid HSE06 each relaxed all the atoms, at a fixed lattice. The learned potential PET-MAD proposed the forms. Each defect is in its lowest held charge, and a group such as OH is whole unless a note says otherwise. A layer's band edges are calculated apart, in the same functional on a k-mesh, and lined up by the potential at its inner atoms. They are the bulk material's, and lack a thin layer's confinement, though a monolayer's are those of the lone sheet. A crystal's have r²SCAN's shift from spin–orbit coupling, which nothing else has, and a glass's lie in the tails of its bands. Against 10 measured activation energies of H₂'s reaction with dangling bonds and of the H's loss, with zero-point terms, HSE06 was 0.35 eV off on average (16% of their size). That missed our marks, but beat predicting no change between like cases. The others' mean misses were: HISS 0.36 eV (17%), r²SCAN 0.39 eV (18%). At the Si and Ge of a channel, its barriers counted from H₂ in the gas were on average 0.33 eV too low (21%), and its energies to free an H atom 0.48 eV too high (18%). Some of the measured barriers count from H₂ dissolved in the oxide, which could move that first error by 0.1 eV (6%) either way. Those are all in Si, SiGe, SiC or SiO₂, and no other material's, passivant's or step's energy was checked. r²SCAN's anharmonic X–H stretches were on average 2.6% from 12 measured ones, some of them on free surfaces. That failed our check, as it did no better between like cases than predicting no change. Against 10 measured levels of dangling bonds at Si and SiC under SiO₂, HSE06 was 0.58 eV off on average (28% of the gap). That failed our check, as it did no better between like cases than predicting no change. On Si its +1/0 levels were on average 0.31 eV too low (28%), and its 0/−1 levels 0.13 eV too high (12%). On SiC those of a C adatom over a second-layer C, which may not be the measured centre, were 2.01 eV too high (62%). On the hollow site, which was tried afterwards, its +1/0 level was 0.43 eV too low (13%), and its 0/−1 level 0.92 eV too high (28%). Against 46 measured levels of main-group defects in bulk crystals, placed in the middle of such stacks' channels, HSE06 gave a value for 43, and was 0.13 eV off on average (7% of the gap). That missed our marks, but beat predicting no change between like cases. Against 24 measured levels of transition metals placed likewise, HSE06 was 0.18 eV off on average (13% of the gap). That passed our check. Against 9 measured levels in insulators, which are less surely assigned, HSE06 gave a value for 7, and was 0.54 eV off on average (8% of the insulator's calculated gap), mostly too low. That missed our marks, but beat predicting no change between like cases. Against 36 measured valence offsets at insulators, HSE06 was 0.73 eV off on average (36% of their size), mostly too low. That missed our marks, but beat predicting no change between like cases. HSE06's isotropic hyperfine couplings were a median of 22% from 9 measured ones. That missed our marks, but beat predicting no change between like cases. For Si₃N₄ on the polar faces of GaN, the HSE06 barrier for holes from amorphous Si₃N₄ into GaN, at its (0001) face, is 0.10 eV (23%) over the median of 4 laboratories' measurements, which span 1.6 eV. For Si₃N₄ on the polar faces of GaN, the HSE06 barrier for holes from GaN into amorphous Si₃N₄, at its (000-1) face, is 0.51 eV (11% of the latter layer's calculated gap) under the median of 2 laboratories' measurements. At the nitride's K centre (a dangling bond on Si with three N behind it), HSE06 had the neutral's spin on that Si, as measured, at 6 of 6 sites, and the measured negative U at 2 of 6 sites (with no value at 1). The mean of its two levels was 1.22 eV too low (27% of the gap). This is no independent check. "}, {"for": ["25%: a vacancy of N, with Al₀.₂₅Ga₀.₇₅N"], "about": "Plane-wave PAW DFT, with waves that fade out about a cutoff of 510 eV and end at 561, the one k-point (¼, ¼, ¼) and 0.01 eV of Gaussian smearing. The meta-GGA r²SCAN and the screened hybrid HSE06 each relaxed all the atoms, at a fixed lattice. The learned potential PET-MAD proposed the forms. Each defect is in its lowest held charge, and a group such as OH is whole unless a note says otherwise. A layer's band edges are calculated apart, in the same functional on a k-mesh, and lined up by the potential at its inner atoms. They are the bulk material's, and lack a thin layer's confinement, though a monolayer's are those of the lone sheet. A crystal's have r²SCAN's shift from spin–orbit coupling, which nothing else has, and a glass's lie in the tails of its bands. Against 10 measured activation energies of H₂'s reaction with dangling bonds and of the H's loss, with zero-point terms, HSE06 was 0.35 eV off on average (16% of their size). That missed our marks, but beat predicting no change between like cases. The others' mean misses were: HISS 0.36 eV (17%), r²SCAN 0.39 eV (18%). At the Si and Ge of a channel, its barriers counted from H₂ in the gas were on average 0.33 eV too low (21%), and its energies to free an H atom 0.48 eV too high (18%). Some of the measured barriers count from H₂ dissolved in the oxide, which could move that first error by 0.1 eV (6%) either way. Those are all in Si, SiGe, SiC or SiO₂, and no other material's, passivant's or step's energy was checked. r²SCAN's anharmonic X–H stretches were on average 2.6% from 12 measured ones, some of them on free surfaces. That failed our check, as it did no better between like cases than predicting no change. Against 10 measured levels of dangling bonds at Si and SiC under SiO₂, HSE06 was 0.58 eV off on average (28% of the gap). That failed our check, as it did no better between like cases than predicting no change. On Si its +1/0 levels were on average 0.31 eV too low (28%), and its 0/−1 levels 0.13 eV too high (12%). On SiC those of a C adatom over a second-layer C, which may not be the measured centre, were 2.01 eV too high (62%). On the hollow site, which was tried afterwards, its +1/0 level was 0.43 eV too low (13%), and its 0/−1 level 0.92 eV too high (28%). Against 46 measured levels of main-group defects in bulk crystals, placed in the middle of such stacks' channels, HSE06 gave a value for 43, and was 0.13 eV off on average (7% of the gap). That missed our marks, but beat predicting no change between like cases. Against 24 measured levels of transition metals placed likewise, HSE06 was 0.18 eV off on average (13% of the gap). That passed our check. Against 9 measured levels in insulators, which are less surely assigned, HSE06 gave a value for 7, and was 0.54 eV off on average (8% of the insulator's calculated gap), mostly too low. That missed our marks, but beat predicting no change between like cases. Against 36 measured valence offsets at insulators, HSE06 was 0.73 eV off on average (36% of their size), mostly too low. That missed our marks, but beat predicting no change between like cases. HSE06's isotropic hyperfine couplings were a median of 22% from 9 measured ones. That missed our marks, but beat predicting no change between like cases. For Si₃N₄ on the polar faces of Al₀.₂₅Ga₀.₇₅N, the HSE06 barrier for holes from Al₀.₂₅Ga₀.₇₅N into amorphous Si₃N₄, at its (0001) face, is 0.83 eV (19% of the latter layer's calculated gap) under one laboratory's measurement. For Si₃N₄ on the polar faces of Al₀.₂₅Ga₀.₇₅N, the HSE06 barrier for electrons from Al₀.₂₅Ga₀.₇₅N into amorphous Si₃N₄, at its (0001) face, is 0.70 eV (94%) over one laboratory's measurement. At the nitride's K centre (a dangling bond on Si with three N behind it), HSE06 had the neutral's spin on that Si, as measured, at 6 of 6 sites, and the measured negative U at 2 of 6 sites (with no value at 1). The mean of its two levels was 1.22 eV too low (27% of the gap). This is no independent check. "}], "members": [{"member": "0%: a vacancy of N, with GaN", "note": "At mid-gap HSE06 has the charge +1 when bare, and +2 with the passivant. In HSE06's charge +2 the passivant is beyond a covalent bond's length from every atom of the stack.", "HSE06": 0.13, "HISS": 0.0, "r²SCAN": 0.24}, {"member": "25%: a vacancy of N, with Al₀.₂₅Ga₀.₇₅N", "note": "At mid-gap HSE06 has the charge +1 when bare, and +2 with the passivant. In HSE06's charge +2 the passivant is beyond a covalent bond's length from every atom of the stack.", "HSE06": 0.2, "HISS": 0.08, "r²SCAN": 0.34}], "agreement": {"margin": 0.05, "all methods": {"on_each_member's_sign": {"agree": 1, "disagree": 0, "too_close_to_tell": 1}, "on_each_pair's_order": {"agree": 1, "disagree": 0}}, "HISS against HSE06": {"on_each_member's_sign": {"agree": 1, "disagree": 0, "too_close_to_tell": 1}, "on_each_pair's_order": {"agree": 1, "disagree": 0}, "mean_difference": -0.125, "mean_absolute_difference_as_percent_of_the_mean_size": 75.8, "mean_absolute_difference_in_changes_between_members_as_percent_of_their_mean_size": 14.3}, "r²SCAN against HSE06": {"on_each_member's_sign": {"agree": 2, "disagree": 0}, "on_each_pair's_order": {"agree": 1, "disagree": 0}, "mean_difference": 0.125, "mean_absolute_difference_as_percent_of_the_mean_size": 75.8, "mean_absolute_difference_in_changes_between_members_as_percent_of_their_mean_size": 42.9}}}, {"quantity": "the level +2/+1 with the passivant, in eV over the valence edge of the material that each member names", "methods_and_checks": [{"for": ["0%: a vacancy of N, with GaN"], "about": "Plane-wave PAW DFT, with waves that fade out about a cutoff of 510 eV and end at 561, the one k-point (¼, ¼, ¼) and 0.01 eV of Gaussian smearing. The meta-GGA r²SCAN and the screened hybrid HSE06 each relaxed all the atoms, at a fixed lattice. The learned potential PET-MAD proposed the forms. Each defect is in its lowest held charge, and a group such as OH is whole unless a note says otherwise. A layer's band edges are calculated apart, in the same functional on a k-mesh, and lined up by the potential at its inner atoms. They are the bulk material's, and lack a thin layer's confinement, though a monolayer's are those of the lone sheet. A crystal's have r²SCAN's shift from spin–orbit coupling, which nothing else has, and a glass's lie in the tails of its bands. Against 10 measured activation energies of H₂'s reaction with dangling bonds and of the H's loss, with zero-point terms, HSE06 was 0.35 eV off on average (16% of their size). That missed our marks, but beat predicting no change between like cases. The others' mean misses were: HISS 0.36 eV (17%), r²SCAN 0.39 eV (18%). At the Si and Ge of a channel, its barriers counted from H₂ in the gas were on average 0.33 eV too low (21%), and its energies to free an H atom 0.48 eV too high (18%). Some of the measured barriers count from H₂ dissolved in the oxide, which could move that first error by 0.1 eV (6%) either way. Those are all in Si, SiGe, SiC or SiO₂, and no other material's, passivant's or step's energy was checked. r²SCAN's anharmonic X–H stretches were on average 2.6% from 12 measured ones, some of them on free surfaces. That failed our check, as it did no better between like cases than predicting no change. Against 10 measured levels of dangling bonds at Si and SiC under SiO₂, HSE06 was 0.58 eV off on average (28% of the gap). That failed our check, as it did no better between like cases than predicting no change. On Si its +1/0 levels were on average 0.31 eV too low (28%), and its 0/−1 levels 0.13 eV too high (12%). On SiC those of a C adatom over a second-layer C, which may not be the measured centre, were 2.01 eV too high (62%). On the hollow site, which was tried afterwards, its +1/0 level was 0.43 eV too low (13%), and its 0/−1 level 0.92 eV too high (28%). Against 46 measured levels of main-group defects in bulk crystals, placed in the middle of such stacks' channels, HSE06 gave a value for 43, and was 0.13 eV off on average (7% of the gap). That missed our marks, but beat predicting no change between like cases. Against 24 measured levels of transition metals placed likewise, HSE06 was 0.18 eV off on average (13% of the gap). That passed our check. Against 9 measured levels in insulators, which are less surely assigned, HSE06 gave a value for 7, and was 0.54 eV off on average (8% of the insulator's calculated gap), mostly too low. That missed our marks, but beat predicting no change between like cases. Against 36 measured valence offsets at insulators, HSE06 was 0.73 eV off on average (36% of their size), mostly too low. That missed our marks, but beat predicting no change between like cases. HSE06's isotropic hyperfine couplings were a median of 22% from 9 measured ones. That missed our marks, but beat predicting no change between like cases. For Si₃N₄ on the polar faces of GaN, the HSE06 barrier for holes from amorphous Si₃N₄ into GaN, at its (0001) face, is 0.10 eV (23%) over the median of 4 laboratories' measurements, which span 1.6 eV. For Si₃N₄ on the polar faces of GaN, the HSE06 barrier for holes from GaN into amorphous Si₃N₄, at its (000-1) face, is 0.51 eV (11% of the latter layer's calculated gap) under the median of 2 laboratories' measurements. At the nitride's K centre (a dangling bond on Si with three N behind it), HSE06 had the neutral's spin on that Si, as measured, at 6 of 6 sites, and the measured negative U at 2 of 6 sites (with no value at 1). The mean of its two levels was 1.22 eV too low (27% of the gap). This is no independent check. "}, {"for": ["25%: a vacancy of N, with Al₀.₂₅Ga₀.₇₅N"], "about": "Plane-wave PAW DFT, with waves that fade out about a cutoff of 510 eV and end at 561, the one k-point (¼, ¼, ¼) and 0.01 eV of Gaussian smearing. The meta-GGA r²SCAN and the screened hybrid HSE06 each relaxed all the atoms, at a fixed lattice. The learned potential PET-MAD proposed the forms. Each defect is in its lowest held charge, and a group such as OH is whole unless a note says otherwise. A layer's band edges are calculated apart, in the same functional on a k-mesh, and lined up by the potential at its inner atoms. They are the bulk material's, and lack a thin layer's confinement, though a monolayer's are those of the lone sheet. A crystal's have r²SCAN's shift from spin–orbit coupling, which nothing else has, and a glass's lie in the tails of its bands. Against 10 measured activation energies of H₂'s reaction with dangling bonds and of the H's loss, with zero-point terms, HSE06 was 0.35 eV off on average (16% of their size). That missed our marks, but beat predicting no change between like cases. The others' mean misses were: HISS 0.36 eV (17%), r²SCAN 0.39 eV (18%). At the Si and Ge of a channel, its barriers counted from H₂ in the gas were on average 0.33 eV too low (21%), and its energies to free an H atom 0.48 eV too high (18%). Some of the measured barriers count from H₂ dissolved in the oxide, which could move that first error by 0.1 eV (6%) either way. Those are all in Si, SiGe, SiC or SiO₂, and no other material's, passivant's or step's energy was checked. r²SCAN's anharmonic X–H stretches were on average 2.6% from 12 measured ones, some of them on free surfaces. That failed our check, as it did no better between like cases than predicting no change. Against 10 measured levels of dangling bonds at Si and SiC under SiO₂, HSE06 was 0.58 eV off on average (28% of the gap). That failed our check, as it did no better between like cases than predicting no change. On Si its +1/0 levels were on average 0.31 eV too low (28%), and its 0/−1 levels 0.13 eV too high (12%). On SiC those of a C adatom over a second-layer C, which may not be the measured centre, were 2.01 eV too high (62%). On the hollow site, which was tried afterwards, its +1/0 level was 0.43 eV too low (13%), and its 0/−1 level 0.92 eV too high (28%). Against 46 measured levels of main-group defects in bulk crystals, placed in the middle of such stacks' channels, HSE06 gave a value for 43, and was 0.13 eV off on average (7% of the gap). That missed our marks, but beat predicting no change between like cases. Against 24 measured levels of transition metals placed likewise, HSE06 was 0.18 eV off on average (13% of the gap). That passed our check. Against 9 measured levels in insulators, which are less surely assigned, HSE06 gave a value for 7, and was 0.54 eV off on average (8% of the insulator's calculated gap), mostly too low. That missed our marks, but beat predicting no change between like cases. Against 36 measured valence offsets at insulators, HSE06 was 0.73 eV off on average (36% of their size), mostly too low. That missed our marks, but beat predicting no change between like cases. HSE06's isotropic hyperfine couplings were a median of 22% from 9 measured ones. That missed our marks, but beat predicting no change between like cases. For Si₃N₄ on the polar faces of Al₀.₂₅Ga₀.₇₅N, the HSE06 barrier for holes from Al₀.₂₅Ga₀.₇₅N into amorphous Si₃N₄, at its (0001) face, is 0.83 eV (19% of the latter layer's calculated gap) under one laboratory's measurement. For Si₃N₄ on the polar faces of Al₀.₂₅Ga₀.₇₅N, the HSE06 barrier for electrons from Al₀.₂₅Ga₀.₇₅N into amorphous Si₃N₄, at its (0001) face, is 0.70 eV (94%) over one laboratory's measurement. At the nitride's K centre (a dangling bond on Si with three N behind it), HSE06 had the neutral's spin on that Si, as measured, at 6 of 6 sites, and the measured negative U at 2 of 6 sites (with no value at 1). The mean of its two levels was 1.22 eV too low (27% of the gap). This is no independent check. "}], "members": [{"member": "0%: a vacancy of N, with GaN", "note": "In HSE06 these two charges are never the lowest together. In HSE06's charge +2 the passivant is beyond a covalent bond's length from every atom of the stack.", "HSE06": 2.35, "HISS": 2.83, "TASK": 1.97, "r²SCAN": 1.71}, {"member": "25%: a vacancy of N, with Al₀.₂₅Ga₀.₇₅N", "note": "In HSE06 these two charges are never the lowest together. In HSE06's charge +2 the passivant is beyond a covalent bond's length from every atom of the stack.", "HSE06": 2.49, "HISS": 2.99, "TASK": 2.11, "r²SCAN": 1.84}], "agreement": {"margin": 0.05, "HISS against HSE06": {"on_each_member's_sign": {"agree": 2, "disagree": 0}, "on_each_pair's_order": {"agree": 1, "disagree": 0}, "mean_difference": 0.49, "mean_absolute_difference_as_percent_of_the_mean_size": 20.2, "mean_absolute_difference_in_changes_between_members_as_percent_of_their_mean_size": 14.3}, "TASK against HSE06": {"on_each_member's_sign": {"agree": 2, "disagree": 0}, "on_each_pair's_order": {"agree": 1, "disagree": 0}, "mean_difference": -0.38, "mean_absolute_difference_as_percent_of_the_mean_size": 15.7, "mean_absolute_difference_in_changes_between_members_as_percent_of_their_mean_size": 0.0}, "r²SCAN against HSE06": {"on_each_member's_sign": {"agree": 2, "disagree": 0}, "on_each_pair's_order": {"agree": 1, "disagree": 0}, "mean_difference": -0.645, "mean_absolute_difference_as_percent_of_the_mean_size": 26.7, "mean_absolute_difference_in_changes_between_members_as_percent_of_their_mean_size": 7.1}}}, {"quantity": "the level +2/0 with the passivant, in eV over the valence edge of the material that each member names", "methods_and_checks": [{"for": ["0%: a vacancy of N, with GaN"], "about": "Plane-wave PAW DFT, with waves that fade out about a cutoff of 510 eV and end at 561, the one k-point (¼, ¼, ¼) and 0.01 eV of Gaussian smearing. The meta-GGA r²SCAN and the screened hybrid HSE06 each relaxed all the atoms, at a fixed lattice. The learned potential PET-MAD proposed the forms. Each defect is in its lowest held charge, and a group such as OH is whole unless a note says otherwise. A layer's band edges are calculated apart, in the same functional on a k-mesh, and lined up by the potential at its inner atoms. They are the bulk material's, and lack a thin layer's confinement, though a monolayer's are those of the lone sheet. A crystal's have r²SCAN's shift from spin–orbit coupling, which nothing else has, and a glass's lie in the tails of its bands. Against 10 measured activation energies of H₂'s reaction with dangling bonds and of the H's loss, with zero-point terms, HSE06 was 0.35 eV off on average (16% of their size). That missed our marks, but beat predicting no change between like cases. The others' mean misses were: HISS 0.36 eV (17%), r²SCAN 0.39 eV (18%). At the Si and Ge of a channel, its barriers counted from H₂ in the gas were on average 0.33 eV too low (21%), and its energies to free an H atom 0.48 eV too high (18%). Some of the measured barriers count from H₂ dissolved in the oxide, which could move that first error by 0.1 eV (6%) either way. Those are all in Si, SiGe, SiC or SiO₂, and no other material's, passivant's or step's energy was checked. r²SCAN's anharmonic X–H stretches were on average 2.6% from 12 measured ones, some of them on free surfaces. That failed our check, as it did no better between like cases than predicting no change. Against 10 measured levels of dangling bonds at Si and SiC under SiO₂, HSE06 was 0.58 eV off on average (28% of the gap). That failed our check, as it did no better between like cases than predicting no change. On Si its +1/0 levels were on average 0.31 eV too low (28%), and its 0/−1 levels 0.13 eV too high (12%). On SiC those of a C adatom over a second-layer C, which may not be the measured centre, were 2.01 eV too high (62%). On the hollow site, which was tried afterwards, its +1/0 level was 0.43 eV too low (13%), and its 0/−1 level 0.92 eV too high (28%). Against 46 measured levels of main-group defects in bulk crystals, placed in the middle of such stacks' channels, HSE06 gave a value for 43, and was 0.13 eV off on average (7% of the gap). That missed our marks, but beat predicting no change between like cases. Against 24 measured levels of transition metals placed likewise, HSE06 was 0.18 eV off on average (13% of the gap). That passed our check. Against 9 measured levels in insulators, which are less surely assigned, HSE06 gave a value for 7, and was 0.54 eV off on average (8% of the insulator's calculated gap), mostly too low. That missed our marks, but beat predicting no change between like cases. Against 36 measured valence offsets at insulators, HSE06 was 0.73 eV off on average (36% of their size), mostly too low. That missed our marks, but beat predicting no change between like cases. HSE06's isotropic hyperfine couplings were a median of 22% from 9 measured ones. That missed our marks, but beat predicting no change between like cases. For Si₃N₄ on the polar faces of GaN, the HSE06 barrier for holes from amorphous Si₃N₄ into GaN, at its (0001) face, is 0.10 eV (23%) over the median of 4 laboratories' measurements, which span 1.6 eV. For Si₃N₄ on the polar faces of GaN, the HSE06 barrier for holes from GaN into amorphous Si₃N₄, at its (000-1) face, is 0.51 eV (11% of the latter layer's calculated gap) under the median of 2 laboratories' measurements. At the nitride's K centre (a dangling bond on Si with three N behind it), HSE06 had the neutral's spin on that Si, as measured, at 6 of 6 sites, and the measured negative U at 2 of 6 sites (with no value at 1). The mean of its two levels was 1.22 eV too low (27% of the gap). This is no independent check. "}, {"for": ["25%: a vacancy of N, with Al₀.₂₅Ga₀.₇₅N"], "about": "Plane-wave PAW DFT, with waves that fade out about a cutoff of 510 eV and end at 561, the one k-point (¼, ¼, ¼) and 0.01 eV of Gaussian smearing. The meta-GGA r²SCAN and the screened hybrid HSE06 each relaxed all the atoms, at a fixed lattice. The learned potential PET-MAD proposed the forms. Each defect is in its lowest held charge, and a group such as OH is whole unless a note says otherwise. A layer's band edges are calculated apart, in the same functional on a k-mesh, and lined up by the potential at its inner atoms. They are the bulk material's, and lack a thin layer's confinement, though a monolayer's are those of the lone sheet. A crystal's have r²SCAN's shift from spin–orbit coupling, which nothing else has, and a glass's lie in the tails of its bands. Against 10 measured activation energies of H₂'s reaction with dangling bonds and of the H's loss, with zero-point terms, HSE06 was 0.35 eV off on average (16% of their size). That missed our marks, but beat predicting no change between like cases. The others' mean misses were: HISS 0.36 eV (17%), r²SCAN 0.39 eV (18%). At the Si and Ge of a channel, its barriers counted from H₂ in the gas were on average 0.33 eV too low (21%), and its energies to free an H atom 0.48 eV too high (18%). Some of the measured barriers count from H₂ dissolved in the oxide, which could move that first error by 0.1 eV (6%) either way. Those are all in Si, SiGe, SiC or SiO₂, and no other material's, passivant's or step's energy was checked. r²SCAN's anharmonic X–H stretches were on average 2.6% from 12 measured ones, some of them on free surfaces. That failed our check, as it did no better between like cases than predicting no change. Against 10 measured levels of dangling bonds at Si and SiC under SiO₂, HSE06 was 0.58 eV off on average (28% of the gap). That failed our check, as it did no better between like cases than predicting no change. On Si its +1/0 levels were on average 0.31 eV too low (28%), and its 0/−1 levels 0.13 eV too high (12%). On SiC those of a C adatom over a second-layer C, which may not be the measured centre, were 2.01 eV too high (62%). On the hollow site, which was tried afterwards, its +1/0 level was 0.43 eV too low (13%), and its 0/−1 level 0.92 eV too high (28%). Against 46 measured levels of main-group defects in bulk crystals, placed in the middle of such stacks' channels, HSE06 gave a value for 43, and was 0.13 eV off on average (7% of the gap). That missed our marks, but beat predicting no change between like cases. Against 24 measured levels of transition metals placed likewise, HSE06 was 0.18 eV off on average (13% of the gap). That passed our check. Against 9 measured levels in insulators, which are less surely assigned, HSE06 gave a value for 7, and was 0.54 eV off on average (8% of the insulator's calculated gap), mostly too low. That missed our marks, but beat predicting no change between like cases. Against 36 measured valence offsets at insulators, HSE06 was 0.73 eV off on average (36% of their size), mostly too low. That missed our marks, but beat predicting no change between like cases. HSE06's isotropic hyperfine couplings were a median of 22% from 9 measured ones. That missed our marks, but beat predicting no change between like cases. For Si₃N₄ on the polar faces of Al₀.₂₅Ga₀.₇₅N, the HSE06 barrier for holes from Al₀.₂₅Ga₀.₇₅N into amorphous Si₃N₄, at its (0001) face, is 0.83 eV (19% of the latter layer's calculated gap) under one laboratory's measurement. For Si₃N₄ on the polar faces of Al₀.₂₅Ga₀.₇₅N, the HSE06 barrier for electrons from Al₀.₂₅Ga₀.₇₅N into amorphous Si₃N₄, at its (0001) face, is 0.70 eV (94%) over one laboratory's measurement. At the nitride's K centre (a dangling bond on Si with three N behind it), HSE06 had the neutral's spin on that Si, as measured, at 6 of 6 sites, and the measured negative U at 2 of 6 sites (with no value at 1). The mean of its two levels was 1.22 eV too low (27% of the gap). This is no independent check. "}], "members": [{"member": "0%: a vacancy of N, with GaN", "note": "In HSE06's charge +2 the passivant is beyond a covalent bond's length from every atom of the stack.", "HSE06": 2.07, "HISS": 2.55, "TASK": 1.64, "r²SCAN": 1.48}, {"member": "25%: a vacancy of N, with Al₀.₂₅Ga₀.₇₅N", "note": "In HSE06's charge +2 the passivant is beyond a covalent bond's length from every atom of the stack.", "HSE06": 2.23, "HISS": 2.72, "TASK": 1.8, "r²SCAN": 1.63}], "agreement": {"margin": 0.05, "HISS against HSE06": {"on_each_member's_sign": {"agree": 2, "disagree": 0}, "on_each_pair's_order": {"agree": 1, "disagree": 0}, "mean_difference": 0.485, "mean_absolute_difference_as_percent_of_the_mean_size": 22.6, "mean_absolute_difference_in_changes_between_members_as_percent_of_their_mean_size": 6.3}, "TASK against HSE06": {"on_each_member's_sign": {"agree": 2, "disagree": 0}, "on_each_pair's_order": {"agree": 1, "disagree": 0}, "mean_difference": -0.43, "mean_absolute_difference_as_percent_of_the_mean_size": 20.0, "mean_absolute_difference_in_changes_between_members_as_percent_of_their_mean_size": 0.0}, "r²SCAN against HSE06": {"on_each_member's_sign": {"agree": 2, "disagree": 0}, "on_each_pair's_order": {"agree": 1, "disagree": 0}, "mean_difference": -0.595, "mean_absolute_difference_as_percent_of_the_mean_size": 27.7, "mean_absolute_difference_in_changes_between_members_as_percent_of_their_mean_size": 6.3}}}, {"quantity": "the level +1/0 with the passivant, in eV over the valence edge of the material that each member names", "methods_and_checks": [{"for": ["0%: a vacancy of N, with GaN"], "about": "Plane-wave PAW DFT, with waves that fade out about a cutoff of 510 eV and end at 561, the one k-point (¼, ¼, ¼) and 0.01 eV of Gaussian smearing. The meta-GGA r²SCAN and the screened hybrid HSE06 each relaxed all the atoms, at a fixed lattice. The learned potential PET-MAD proposed the forms. Each defect is in its lowest held charge, and a group such as OH is whole unless a note says otherwise. A layer's band edges are calculated apart, in the same functional on a k-mesh, and lined up by the potential at its inner atoms. They are the bulk material's, and lack a thin layer's confinement, though a monolayer's are those of the lone sheet. A crystal's have r²SCAN's shift from spin–orbit coupling, which nothing else has, and a glass's lie in the tails of its bands. Against 10 measured activation energies of H₂'s reaction with dangling bonds and of the H's loss, with zero-point terms, HSE06 was 0.35 eV off on average (16% of their size). That missed our marks, but beat predicting no change between like cases. The others' mean misses were: HISS 0.36 eV (17%), r²SCAN 0.39 eV (18%). At the Si and Ge of a channel, its barriers counted from H₂ in the gas were on average 0.33 eV too low (21%), and its energies to free an H atom 0.48 eV too high (18%). Some of the measured barriers count from H₂ dissolved in the oxide, which could move that first error by 0.1 eV (6%) either way. Those are all in Si, SiGe, SiC or SiO₂, and no other material's, passivant's or step's energy was checked. r²SCAN's anharmonic X–H stretches were on average 2.6% from 12 measured ones, some of them on free surfaces. That failed our check, as it did no better between like cases than predicting no change. Against 10 measured levels of dangling bonds at Si and SiC under SiO₂, HSE06 was 0.58 eV off on average (28% of the gap). That failed our check, as it did no better between like cases than predicting no change. On Si its +1/0 levels were on average 0.31 eV too low (28%), and its 0/−1 levels 0.13 eV too high (12%). On SiC those of a C adatom over a second-layer C, which may not be the measured centre, were 2.01 eV too high (62%). On the hollow site, which was tried afterwards, its +1/0 level was 0.43 eV too low (13%), and its 0/−1 level 0.92 eV too high (28%). Against 46 measured levels of main-group defects in bulk crystals, placed in the middle of such stacks' channels, HSE06 gave a value for 43, and was 0.13 eV off on average (7% of the gap). That missed our marks, but beat predicting no change between like cases. Against 24 measured levels of transition metals placed likewise, HSE06 was 0.18 eV off on average (13% of the gap). That passed our check. Against 9 measured levels in insulators, which are less surely assigned, HSE06 gave a value for 7, and was 0.54 eV off on average (8% of the insulator's calculated gap), mostly too low. That missed our marks, but beat predicting no change between like cases. Against 36 measured valence offsets at insulators, HSE06 was 0.73 eV off on average (36% of their size), mostly too low. That missed our marks, but beat predicting no change between like cases. HSE06's isotropic hyperfine couplings were a median of 22% from 9 measured ones. That missed our marks, but beat predicting no change between like cases. For Si₃N₄ on the polar faces of GaN, the HSE06 barrier for holes from amorphous Si₃N₄ into GaN, at its (0001) face, is 0.10 eV (23%) over the median of 4 laboratories' measurements, which span 1.6 eV. For Si₃N₄ on the polar faces of GaN, the HSE06 barrier for holes from GaN into amorphous Si₃N₄, at its (000-1) face, is 0.51 eV (11% of the latter layer's calculated gap) under the median of 2 laboratories' measurements. At the nitride's K centre (a dangling bond on Si with three N behind it), HSE06 had the neutral's spin on that Si, as measured, at 6 of 6 sites, and the measured negative U at 2 of 6 sites (with no value at 1). The mean of its two levels was 1.22 eV too low (27% of the gap). This is no independent check. "}, {"for": ["25%: a vacancy of N, with Al₀.₂₅Ga₀.₇₅N"], "about": "Plane-wave PAW DFT, with waves that fade out about a cutoff of 510 eV and end at 561, the one k-point (¼, ¼, ¼) and 0.01 eV of Gaussian smearing. The meta-GGA r²SCAN and the screened hybrid HSE06 each relaxed all the atoms, at a fixed lattice. The learned potential PET-MAD proposed the forms. Each defect is in its lowest held charge, and a group such as OH is whole unless a note says otherwise. A layer's band edges are calculated apart, in the same functional on a k-mesh, and lined up by the potential at its inner atoms. They are the bulk material's, and lack a thin layer's confinement, though a monolayer's are those of the lone sheet. A crystal's have r²SCAN's shift from spin–orbit coupling, which nothing else has, and a glass's lie in the tails of its bands. Against 10 measured activation energies of H₂'s reaction with dangling bonds and of the H's loss, with zero-point terms, HSE06 was 0.35 eV off on average (16% of their size). That missed our marks, but beat predicting no change between like cases. The others' mean misses were: HISS 0.36 eV (17%), r²SCAN 0.39 eV (18%). At the Si and Ge of a channel, its barriers counted from H₂ in the gas were on average 0.33 eV too low (21%), and its energies to free an H atom 0.48 eV too high (18%). Some of the measured barriers count from H₂ dissolved in the oxide, which could move that first error by 0.1 eV (6%) either way. Those are all in Si, SiGe, SiC or SiO₂, and no other material's, passivant's or step's energy was checked. r²SCAN's anharmonic X–H stretches were on average 2.6% from 12 measured ones, some of them on free surfaces. That failed our check, as it did no better between like cases than predicting no change. Against 10 measured levels of dangling bonds at Si and SiC under SiO₂, HSE06 was 0.58 eV off on average (28% of the gap). That failed our check, as it did no better between like cases than predicting no change. On Si its +1/0 levels were on average 0.31 eV too low (28%), and its 0/−1 levels 0.13 eV too high (12%). On SiC those of a C adatom over a second-layer C, which may not be the measured centre, were 2.01 eV too high (62%). On the hollow site, which was tried afterwards, its +1/0 level was 0.43 eV too low (13%), and its 0/−1 level 0.92 eV too high (28%). Against 46 measured levels of main-group defects in bulk crystals, placed in the middle of such stacks' channels, HSE06 gave a value for 43, and was 0.13 eV off on average (7% of the gap). That missed our marks, but beat predicting no change between like cases. Against 24 measured levels of transition metals placed likewise, HSE06 was 0.18 eV off on average (13% of the gap). That passed our check. Against 9 measured levels in insulators, which are less surely assigned, HSE06 gave a value for 7, and was 0.54 eV off on average (8% of the insulator's calculated gap), mostly too low. That missed our marks, but beat predicting no change between like cases. Against 36 measured valence offsets at insulators, HSE06 was 0.73 eV off on average (36% of their size), mostly too low. That missed our marks, but beat predicting no change between like cases. HSE06's isotropic hyperfine couplings were a median of 22% from 9 measured ones. That missed our marks, but beat predicting no change between like cases. For Si₃N₄ on the polar faces of Al₀.₂₅Ga₀.₇₅N, the HSE06 barrier for holes from Al₀.₂₅Ga₀.₇₅N into amorphous Si₃N₄, at its (0001) face, is 0.83 eV (19% of the latter layer's calculated gap) under one laboratory's measurement. For Si₃N₄ on the polar faces of Al₀.₂₅Ga₀.₇₅N, the HSE06 barrier for electrons from Al₀.₂₅Ga₀.₇₅N into amorphous Si₃N₄, at its (0001) face, is 0.70 eV (94%) over one laboratory's measurement. At the nitride's K centre (a dangling bond on Si with three N behind it), HSE06 had the neutral's spin on that Si, as measured, at 6 of 6 sites, and the measured negative U at 2 of 6 sites (with no value at 1). The mean of its two levels was 1.22 eV too low (27% of the gap). This is no independent check. "}], "members": [{"member": "0%: a vacancy of N, with GaN", "note": "In HSE06 these two charges are never the lowest together. In HSE06's charge +2 the passivant is beyond a covalent bond's length from every atom of the stack.", "HSE06": 1.8, "HISS": 2.27, "TASK": 1.32, "r²SCAN": 1.24}, {"member": "25%: a vacancy of N, with Al₀.₂₅Ga₀.₇₅N", "note": "In HSE06 these two charges are never the lowest together. In HSE06's charge +2 the passivant is beyond a covalent bond's length from every atom of the stack.", "HSE06": 1.97, "HISS": 2.46, "TASK": 1.5, "r²SCAN": 1.41}], "agreement": {"margin": 0.05, "HISS against HSE06": {"on_each_member's_sign": {"agree": 2, "disagree": 0}, "on_each_pair's_order": {"agree": 1, "disagree": 0}, "mean_difference": 0.48, "mean_absolute_difference_as_percent_of_the_mean_size": 25.5, "mean_absolute_difference_in_changes_between_members_as_percent_of_their_mean_size": 11.8}, "TASK against HSE06": {"on_each_member's_sign": {"agree": 2, "disagree": 0}, "on_each_pair's_order": {"agree": 1, "disagree": 0}, "mean_difference": -0.475, "mean_absolute_difference_as_percent_of_the_mean_size": 25.2, "mean_absolute_difference_in_changes_between_members_as_percent_of_their_mean_size": 5.9}, "r²SCAN against HSE06": {"on_each_member's_sign": {"agree": 2, "disagree": 0}, "on_each_pair's_order": {"agree": 1, "disagree": 0}, "mean_difference": -0.56, "mean_absolute_difference_as_percent_of_the_mean_size": 29.7, "mean_absolute_difference_in_changes_between_members_as_percent_of_their_mean_size": 0.0}}}, {"quantity": "the level 0/−1 with the passivant, in eV over the valence edge of the material that each member names", "methods_and_checks": [{"for": ["0%: a vacancy of N, with GaN"], "about": "Plane-wave PAW DFT, with waves that fade out about a cutoff of 510 eV and end at 561, the one k-point (¼, ¼, ¼) and 0.01 eV of Gaussian smearing. The meta-GGA r²SCAN and the screened hybrid HSE06 each relaxed all the atoms, at a fixed lattice. The learned potential PET-MAD proposed the forms. Each defect is in its lowest held charge, and a group such as OH is whole unless a note says otherwise. A layer's band edges are calculated apart, in the same functional on a k-mesh, and lined up by the potential at its inner atoms. They are the bulk material's, and lack a thin layer's confinement, though a monolayer's are those of the lone sheet. A crystal's have r²SCAN's shift from spin–orbit coupling, which nothing else has, and a glass's lie in the tails of its bands. Against 10 measured activation energies of H₂'s reaction with dangling bonds and of the H's loss, with zero-point terms, HSE06 was 0.35 eV off on average (16% of their size). That missed our marks, but beat predicting no change between like cases. The others' mean misses were: HISS 0.36 eV (17%), r²SCAN 0.39 eV (18%). At the Si and Ge of a channel, its barriers counted from H₂ in the gas were on average 0.33 eV too low (21%), and its energies to free an H atom 0.48 eV too high (18%). Some of the measured barriers count from H₂ dissolved in the oxide, which could move that first error by 0.1 eV (6%) either way. Those are all in Si, SiGe, SiC or SiO₂, and no other material's, passivant's or step's energy was checked. r²SCAN's anharmonic X–H stretches were on average 2.6% from 12 measured ones, some of them on free surfaces. That failed our check, as it did no better between like cases than predicting no change. Against 10 measured levels of dangling bonds at Si and SiC under SiO₂, HSE06 was 0.58 eV off on average (28% of the gap). That failed our check, as it did no better between like cases than predicting no change. On Si its +1/0 levels were on average 0.31 eV too low (28%), and its 0/−1 levels 0.13 eV too high (12%). On SiC those of a C adatom over a second-layer C, which may not be the measured centre, were 2.01 eV too high (62%). On the hollow site, which was tried afterwards, its +1/0 level was 0.43 eV too low (13%), and its 0/−1 level 0.92 eV too high (28%). Against 46 measured levels of main-group defects in bulk crystals, placed in the middle of such stacks' channels, HSE06 gave a value for 43, and was 0.13 eV off on average (7% of the gap). That missed our marks, but beat predicting no change between like cases. Against 24 measured levels of transition metals placed likewise, HSE06 was 0.18 eV off on average (13% of the gap). That passed our check. Against 9 measured levels in insulators, which are less surely assigned, HSE06 gave a value for 7, and was 0.54 eV off on average (8% of the insulator's calculated gap), mostly too low. That missed our marks, but beat predicting no change between like cases. Against 36 measured valence offsets at insulators, HSE06 was 0.73 eV off on average (36% of their size), mostly too low. That missed our marks, but beat predicting no change between like cases. HSE06's isotropic hyperfine couplings were a median of 22% from 9 measured ones. That missed our marks, but beat predicting no change between like cases. For Si₃N₄ on the polar faces of GaN, the HSE06 barrier for holes from amorphous Si₃N₄ into GaN, at its (0001) face, is 0.10 eV (23%) over the median of 4 laboratories' measurements, which span 1.6 eV. For Si₃N₄ on the polar faces of GaN, the HSE06 barrier for holes from GaN into amorphous Si₃N₄, at its (000-1) face, is 0.51 eV (11% of the latter layer's calculated gap) under the median of 2 laboratories' measurements. At the nitride's K centre (a dangling bond on Si with three N behind it), HSE06 had the neutral's spin on that Si, as measured, at 6 of 6 sites, and the measured negative U at 2 of 6 sites (with no value at 1). The mean of its two levels was 1.22 eV too low (27% of the gap). This is no independent check. "}, {"for": ["25%: a vacancy of N, with Al₀.₂₅Ga₀.₇₅N"], "about": "Plane-wave PAW DFT, with waves that fade out about a cutoff of 510 eV and end at 561, the one k-point (¼, ¼, ¼) and 0.01 eV of Gaussian smearing. The meta-GGA r²SCAN and the screened hybrid HSE06 each relaxed all the atoms, at a fixed lattice. The learned potential PET-MAD proposed the forms. Each defect is in its lowest held charge, and a group such as OH is whole unless a note says otherwise. A layer's band edges are calculated apart, in the same functional on a k-mesh, and lined up by the potential at its inner atoms. They are the bulk material's, and lack a thin layer's confinement, though a monolayer's are those of the lone sheet. A crystal's have r²SCAN's shift from spin–orbit coupling, which nothing else has, and a glass's lie in the tails of its bands. Against 10 measured activation energies of H₂'s reaction with dangling bonds and of the H's loss, with zero-point terms, HSE06 was 0.35 eV off on average (16% of their size). That missed our marks, but beat predicting no change between like cases. The others' mean misses were: HISS 0.36 eV (17%), r²SCAN 0.39 eV (18%). At the Si and Ge of a channel, its barriers counted from H₂ in the gas were on average 0.33 eV too low (21%), and its energies to free an H atom 0.48 eV too high (18%). Some of the measured barriers count from H₂ dissolved in the oxide, which could move that first error by 0.1 eV (6%) either way. Those are all in Si, SiGe, SiC or SiO₂, and no other material's, passivant's or step's energy was checked. r²SCAN's anharmonic X–H stretches were on average 2.6% from 12 measured ones, some of them on free surfaces. That failed our check, as it did no better between like cases than predicting no change. Against 10 measured levels of dangling bonds at Si and SiC under SiO₂, HSE06 was 0.58 eV off on average (28% of the gap). That failed our check, as it did no better between like cases than predicting no change. On Si its +1/0 levels were on average 0.31 eV too low (28%), and its 0/−1 levels 0.13 eV too high (12%). On SiC those of a C adatom over a second-layer C, which may not be the measured centre, were 2.01 eV too high (62%). On the hollow site, which was tried afterwards, its +1/0 level was 0.43 eV too low (13%), and its 0/−1 level 0.92 eV too high (28%). Against 46 measured levels of main-group defects in bulk crystals, placed in the middle of such stacks' channels, HSE06 gave a value for 43, and was 0.13 eV off on average (7% of the gap). That missed our marks, but beat predicting no change between like cases. Against 24 measured levels of transition metals placed likewise, HSE06 was 0.18 eV off on average (13% of the gap). That passed our check. Against 9 measured levels in insulators, which are less surely assigned, HSE06 gave a value for 7, and was 0.54 eV off on average (8% of the insulator's calculated gap), mostly too low. That missed our marks, but beat predicting no change between like cases. Against 36 measured valence offsets at insulators, HSE06 was 0.73 eV off on average (36% of their size), mostly too low. That missed our marks, but beat predicting no change between like cases. HSE06's isotropic hyperfine couplings were a median of 22% from 9 measured ones. That missed our marks, but beat predicting no change between like cases. For Si₃N₄ on the polar faces of Al₀.₂₅Ga₀.₇₅N, the HSE06 barrier for holes from Al₀.₂₅Ga₀.₇₅N into amorphous Si₃N₄, at its (0001) face, is 0.83 eV (19% of the latter layer's calculated gap) under one laboratory's measurement. For Si₃N₄ on the polar faces of Al₀.₂₅Ga₀.₇₅N, the HSE06 barrier for electrons from Al₀.₂₅Ga₀.₇₅N into amorphous Si₃N₄, at its (0001) face, is 0.70 eV (94%) over one laboratory's measurement. At the nitride's K centre (a dangling bond on Si with three N behind it), HSE06 had the neutral's spin on that Si, as measured, at 6 of 6 sites, and the measured negative U at 2 of 6 sites (with no value at 1). The mean of its two levels was 1.22 eV too low (27% of the gap). This is no independent check. "}], "members": [{"member": "0%: a vacancy of N, with GaN", "note": "In HSE06's charge +2 the passivant is beyond a covalent bond's length from every atom of the stack.", "HSE06": 3.71, "HISS": 4.25, "TASK": 3.39, "r²SCAN": 3.06}, {"member": "25%: a vacancy of N, with Al₀.₂₅Ga₀.₇₅N", "note": "In HSE06's charge +2 the passivant is beyond a covalent bond's length from every atom of the stack.", "HSE06": 3.94, "HISS": 4.49, "TASK": 3.63, "r²SCAN": 3.3}], "agreement": {"margin": 0.05, "HISS against HSE06": {"on_each_member's_sign": {"agree": 2, "disagree": 0}, "on_each_pair's_order": {"agree": 1, "disagree": 0}, "mean_difference": 0.545, "mean_absolute_difference_as_percent_of_the_mean_size": 14.2, "mean_absolute_difference_in_changes_between_members_as_percent_of_their_mean_size": 4.3}, "TASK against HSE06": {"on_each_member's_sign": {"agree": 2, "disagree": 0}, "on_each_pair's_order": {"agree": 1, "disagree": 0}, "mean_difference": -0.315, "mean_absolute_difference_as_percent_of_the_mean_size": 8.2, "mean_absolute_difference_in_changes_between_members_as_percent_of_their_mean_size": 4.3}, "r²SCAN against HSE06": {"on_each_member's_sign": {"agree": 2, "disagree": 0}, "on_each_pair's_order": {"agree": 1, "disagree": 0}, "mean_difference": -0.645, "mean_absolute_difference_as_percent_of_the_mean_size": 16.9, "mean_absolute_difference_in_changes_between_members_as_percent_of_their_mean_size": 4.3}}}]}